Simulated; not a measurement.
{"formula": "LaCu7O12", "space_group": "Im-3", "property": "surface energy and band edges", "of": {"face": "(1 0 0)", "terminations": ["half a plane of O, with 2 O at 0.11 Å and 4 Cu at 0.57 Å beneath it as cut", "half a plane of O, with LaCu3O4 at 1.26 Å beneath it as cut"]}, "method": {"name": "r²SCAN on a slab, with HSE06 for the band edges that are marked so", "program": "dft", "known_error": "Magnets with a gap are untested, and on ten faces of other crystals ionisation energies were on average 0.8 eV too low in r²SCAN and 0.4 eV off in HSE06, and up to 1.7 and 1.1 too low."}, "notes": ["The slab was started in the crystal's magnetic order, and no other was tried at the face.", "The band edges given are the crystal's own.", "The surface stress is rough: in our test on one face of a metal, it went from 0.8 to 1.9 N/m with the mesh and the thickness.", "The moments are sizes, for each element's outermost atoms, however deep those lie. Each is within a sphere whose radius is about 0.4 of its atom's shortest bond, so a change in that bond at the face changes the value by that alone.", "The cut leaves half of one plane on each side, and a face that ends in a whole plane can have very different values.", "The cut breaks 16.9 Cu–O (1.85 to 1.96 Å) and 5.6 La–O (2.61 Å) bonds per nm², for the two new faces together.", "The slab's two sides differ, so its energy and stress are their means, and any pair of numbers is in the order of the terminations.", "The slab's atoms weren't shaken in DFT, so any distortion that orders the orbitals at the face may have been missed. In our tests with a U on six faces whose ions have a choice of orbitals, shaking lowered two surface energies, by 12 and 23%.", "The slab is bare and stoichiometric. A learned potential (PET-OMat) chose its cut and starting positions, from which r²SCAN relaxed it, with its middle held. A reconstruction may have been missed.", "The remaining notes are on the crystal's structure and ground state.", "r²SCAN can choose the wrong magnetic order, or give one to a crystal that really has none."], "caution": "Some of these results are doubtful; see the notes after them.", "values": {"mean_surface_energy_J_per_m2": 1.44, "ionisation_energy_eV": [6.51, 5.96], "electron_affinity_eV": [6.13, 5.58], "ionisation_energy_hse06_eV": [7.09, 6.67], "electron_affinity_hse06_eV": [5.31, 4.89], "work_function_eV": [6.32, 5.77], "mean_tensile_surface_stress_averaged_over_directions_N_per_m": 1.5, "outer_atoms_move_out_from_slab_middle_A": [{"O": 0.14}, {"O": -0.04}], "moment_within_spheres_of_topmost_atoms_μB": [{"Cu": {"least": 0.12, "greatest": 0.7}}, {"Cu": 0.0}], "their_moment_within_spheres_in_the_crystal_μB": [{"Cu": 0.75}, {"Cu": 0.0}]}, "structure": {"cell": {"a": 7.291}, "sites": [["La", "2a", 0, 0, 0], ["Cu", "6b", 0, 0.5, 0.5], ["Cu", "8c", 0.25, 0.25, 0.25], ["O", "24g", 0, 0.1723, 0.3132]], "relaxed_in": "r²SCAN", "starting_structure": "a calculated one from the Alexandria database", "slab": {"atoms": 120, "thickness_A": 21.9, "surface_cell": {"a": 7.29, "b": 7.29, "gamma": 90.0}}}, "ground_state": {"method": "r²SCAN", "program": "dft", "energy_above_hull_meV_per_atom": 4, "magnetic_order": "antiferromagnetic"}, "notes_on_the_results": {"notes": ["Those differ slightly, which adds to the error of any difference between the runs, and can by itself fail a check.", "Relaxing forms new Cu–O bonds of 1.87 Å in place of severed ones.", "The slab has next to no gap. That may be because its faces have states of their own or charge passes between them, but also because its d or f electrons have filled other orbitals than in the crystal, so all its values are doubtful.", "HSE06 was run on a mesh that is coarse for a slab with no gap, so its band edges are less sure.", "HSE06 changes the step in potential across the face by 0.4 eV, far more than usual, so its band edges are less sure.", "Another cut of this face gives 1.44 J/m², as the mean of its two sides.", "The remaining notes are on the crystal's structure and ground state.", "Without a U, the gap in r²SCAN of a compound with moments on an open d shell can be several times too narrow."]}, "run_times": {"this_property": ["The learned potential PET-OMat, first guess at the structure, which DFT may not use (40 atoms): 13 s on 4 vCPUs (AMD EPYC).", "The learned potential PET-OMat, screening and relaxations of candidate slabs, 5 runs: from 11 s (at most 96 atoms) to 3.3 min (at most 96 atoms, 2 faces) on 16 vCPUs, summing to 11 min.", "r²SCAN single point, 18 runs (spin-polarised): from 36 s (40 atoms, 80 k-points) to 31 min (240 atoms, 9 k-points, cell with vacuum) on 16 vCPUs (AMD EPYC), summing to 2.6 h.", "r²SCAN single point, 8 runs (spin-polarised, cell with vacuum): from 7.1 min (120 atoms, 64 k-points) to 58 min (240 atoms, 30 k-points) on 32 vCPUs, summing to 3.8 h.", "r²SCAN relaxation in a fixed cell, 11 runs (spin-polarised, cell with vacuum): from 3.7 min (80 atoms, 12 k-points, 5 steps) to 19 min (80 atoms, 25 k-points, 9 steps) on 16 vCPUs (AMD EPYC), summing to 2.1 h.", "r²SCAN relaxation in a fixed cell, 4 runs (12 k-points, spin-polarised, cell with vacuum): from 12 min (160 atoms, 5 steps) to 35 min (240 atoms, 8 steps) on 32 vCPUs, summing to 75 min.", "r²SCAN single point with band energies, 2 runs (spin-polarised): 18 s (40 atoms, 54 k-points, bands at 1 k-point) and 17 min (120 atoms, 48 k-points, bands at 14 k-points, cell with vacuum) on 16 vCPUs (AMD EPYC).", "r²SCAN single point with band energies (40 atoms, 3×3×3 k-mesh, bands at 1 k-point, spin-polarised): 22 s on 4 vCPUs (AMD EPYC).", "r²SCAN single point with band energies (120 atoms, 64 k-points, bands at 20 k-points, spin-polarised, cell with vacuum): 23 min on 32 vCPUs (Intel Xeon).", "HSE06 single point with band energies (40 atoms, 3×3×3 k-mesh, bands at 3 k-points, spin-polarised): 80 s on 32 vCPUs (AMD EPYC).", "HSE06 single point (80 atoms, 6 k-points, spin-polarised, cell with vacuum): 46 min on 16 vCPUs (AMD EPYC).", "HSE06 single point, 2 runs (80 atoms, 9 k-points, spin-polarised, cell with vacuum): 11 to 14 min each on 32 vCPUs (AMD EPYC).", "r²SCAN single point, with its SCF unconverged (120 atoms, 16 k-points, spin-polarised, cell with vacuum): 2.1 h on 16 vCPUs (AMD EPYC).", "r²SCAN single point (120 atoms, 16 k-points, spin-polarised, cell with vacuum): 13 h on 32 vCPUs (Intel Xeon).", "r²SCAN single point, out of memory (240 atoms, 30 k-points, spin-polarised, cell with vacuum): 39 s on 16 vCPUs (AMD EPYC).", "Together these used 740 vCPU-hours.", "These runs were for 5 cuts of its faces together."]}}